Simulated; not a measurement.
{"formula": "SrAs2O4", "space_group": "C2/m", "property": "electronic permittivity and Born charges", "method": {"name": "HSE06 perturbation theory, with the ions held, on the structure from r²SCAN+rVV10", "program": "dft", "known_error": "In our tests of HSE06 on 19 crystals without moments, the electronic permittivity was typically 2% from the measured one, and at worst 35% too low."}, "notes": ["The indices and the reflectance, at normal incidence, hold well below the gap and above the vibrations, and the polarisability is by Clausius and Mossotti's relation. A single permittivity is a mean over directions, and the single index and the reflectance follow from the mean electronic permittivity. The principal indices are listed lowest first, and the birefringence is their spread.", "Tensors have x along a and y in the plane of a and b, and a Born tensor is that of the atom at its site's listed position, with a row for each direction of the field. An element's sites are numbered in the structure's order.", "The remaining notes are on the crystal's structure and ground state.", "The gap in r²SCAN+rVV10 is typically 20 to 30% too narrow, by our tests."], "caution": "Some of these results are doubtful; see the notes after them.", "values": {"electronic_permittivity": 3.38, "refractive_index": 1.84, "principal_refractive_indices": [1.704, 1.74, 2.05], "birefringence": 0.346, "reflectance_below_the_gap": 0.087, "electronic_polarisability_Å3_per_formula_unit": 12.6, "electronic_permittivity_tensor": [[3.01, 0, 0.04], [0, 4.2, 0], [0.04, 0, 2.92]], "born_charges_e": [{"site": "Sr", "mean": 2.46, "tensor": [[2.44, 0, 0.06], [0, 2.49, 0], [0.02, 0, 2.45]]}, {"site": "As1", "mean": 3.02, "tensor": [[2.06, 0, 0.4], [0, 4.78, 0], [0.59, 0, 2.23]]}, {"site": "As2", "mean": 3.05, "tensor": [[2.39, 0, -0.07], [0, 4.86, 0], [-0.38, 0, 1.9]]}, {"site": "O1", "mean": -2.42, "tensor": [[-0.86, 0, -0.1], [0, -4.58, 0], [0.24, 0, -1.83]]}, {"site": "O2", "mean": -1.88, "tensor": [[-2.33, 0, -0.43], [0, -1.52, 0], [-1.06, 0, -1.81]]}, {"site": "O3", "mean": -1.83, "tensor": [[-2.64, 0, 0.09], [0, -1.58, 0], [0.75, 0, -1.27]]}, {"site": "O4", "mean": -2.39, "tensor": [[-1.06, 0, 0.04], [0, -4.44, 0], [-0.17, 0, -1.67]]}]}, "structure": {"cell": {"a": 17.894, "b": 4.121, "c": 6.495, "beta": 94.86}, "sites": [["Sr", "4i", 0.2469, 0, 0.249], ["As", "4i", 0.093, 0, 0.7891], ["As", "4i", 0.4069, 0, 0.5669], ["O", "4i", 0.1007, 0, 0.5106], ["O", "4i", 0.1853, 0, 0.8927], ["O", "4i", 0.3139, 0, 0.6198], ["O", "4i", 0.3963, 0, 0.2854]], "relaxed_in": "r²SCAN+rVV10", "starting_structure": "a guess, made by putting other elements into another crystal's structure, and relaxing or resizing it with learned potentials"}, "ground_state": {"method": "r²SCAN+rVV10", "program": "dft", "energy_above_hull_meV_per_atom": 65, "magnetic_order": "none"}, "notes_on_the_results": {"notes": ["Light that passes straight through the layers has indices of 1.707 and 2.050, which differ by 0.343.", "The structure's stability wasn't tested in HSE06. In r²SCAN+rVV10 a vibration at Γ is imaginary, at 297i cm⁻¹.", "The remaining notes are on the crystal's structure and ground state.", "Another structure of this formula, one built by analogy with a form of SrBi₂O₄, in space group C2, lies 52 meV per atom below the crystal."]}, "run_times": {"this_property": ["HSE06 single point (14 atoms, 15 k-points): 5 s on 16 vCPUs (AMD EPYC).", "HSE06 DFPT permittivity and Born charges with their ground state (14 atoms, 15 k-points, further k-points of its own for the field's response): 1.7 min on 16 vCPUs (Intel Xeon).", "Together these used 29 vCPU-minutes."]}}